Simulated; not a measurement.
{"formula": "Ti2O2F3", "space_group": "Cc", "property": "infrared spectrum", "method": {"name": "r²SCAN+U (U = 1.4 eV on Ti), from the harmonic vibrations at Γ and the Born charges, with those charges from Berry phases, and with the electronic permittivity in HSE06", "program": "dft", "known_error": "In our tests of r²SCAN on 200 measured infrared and Raman lines of 41 crystals, half of the frequencies were within 1.6% and nine in ten within 7%, soft ones worst, but no intensity was compared with a measurement; none of those tests was on a magnet."}, "notes": ["In our tests HSE06's electronic permittivity was 5% below the measured one in MnO, and 7 to 25% below PBEsol+U's in four oxides.", "By symmetry, the optical modes are 19A′ + 20A″, seen in both Raman and infrared spectra.", "Only a few kinds of bond are examined in naming a mode's motion, so it may also stretch others.", "The lines are at their harmonic, transverse frequencies. Stability away from Γ wasn't calculated. Intensities are areas, averaged over directions and for a mole of the formula as it's written. A relative one has the largest as 100. Brackets give the direction of the field that is absorbed. Only the main shares of the kinetic energy are given.", "The remaining notes are on the crystal's structure and ground state.", "In our tests on five chlorides and bromides, the gap in r²SCAN with a U was up to 1.5 eV too narrow. We have tested no fluoride, whose gap may be several eV too narrow.", "r²SCAN+U can choose the wrong magnetic order, or give one to a crystal that really has none.", "A U can give moments to a compound with one d electron that really has none, as it does the metal SrVO₃, and VO₂, whose ions really pair.", "With a U, an order of the d orbitals can distort a crystal far more than it really does."], "caution": "Some of these results are doubtful; see the notes after them.", "structure": {"cell": {"a": 12.618, "b": 4.789, "c": 5.481, "beta": 103.42}, "sites": [["Ti", "4a", 0, 0.2352, 0], ["Ti", "4a", 0.1935, 0.2597, 0.4149], ["O", "4a", 0.0426, 0.061, 0.3216], ["O", "4a", 0.1333, 0.4299, 0.0669], ["F", "4a", 0.2407, 0.0661, 0.7485], ["F", "4a", 0.3488, 0.3892, 0.4548], ["F", "4a", 0.4471, 0.0557, 0.1887]], "relaxed_in": "r²SCAN+U (U = 1.4 eV on Ti)", "starting_structure": "a guess, made by putting other elements into another crystal's structure, and relaxing or resizing it with learned potentials"}, "values": {"infrared_active_lines": 39, "strongest_line_cm-1": 614, "its_intensity_km_per_mol": 637, "total_intensity_km_per_mol": 7411, "highest_polar_longitudinal_frequency_cm-1": 831, "lines": [{"frequency_cm-1": 122, "symmetry": "A′ (⊥ b)", "relative_intensity": 26, "raman_active": true, "kinetic_energy": "Ti 62%, F 33%"}, {"frequency_cm-1": 139, "symmetry": "A′ (⊥ b)", "relative_intensity": 24, "raman_active": true, "kinetic_energy": "F 64%, Ti 19%, O 17%"}, {"frequency_cm-1": 156, "symmetry": "A′ (⊥ b)", "relative_intensity": 5, "raman_active": true, "kinetic_energy": "F 92%"}, {"frequency_cm-1": 163, "symmetry": "A″ (∥ b)", "relative_intensity": 2, "raman_active": true, "kinetic_energy": "Ti 63%, F 25%"}, {"frequency_cm-1": 169, "symmetry": "A″ (∥ b)", "relative_intensity": 2, "raman_active": true, "kinetic_energy": "Ti 63%, F 29%"}, {"frequency_cm-1": 192, "symmetry": "A′ (⊥ b)", "relative_intensity": 44, "raman_active": true, "kinetic_energy": "O 41%, F 33%, Ti 27%"}, {"frequency_cm-1": 194, "symmetry": "A″ (∥ b)", "relative_intensity": 3, "raman_active": true, "kinetic_energy": "F 79%, Ti 18%"}, {"frequency_cm-1": 199, "symmetry": "A″ (∥ b)", "relative_intensity": 60, "raman_active": true, "kinetic_energy": "F 69%, Ti 27%"}, {"frequency_cm-1": 199, "symmetry": "A′ (⊥ b)", "relative_intensity": 25, "raman_active": true, "kinetic_energy": "F 64%, Ti 30%"}, {"frequency_cm-1": 214, "symmetry": "A″ (∥ b)", "relative_intensity": 7, "raman_active": true, "kinetic_energy": "F 59%, Ti 35%"}, {"frequency_cm-1": 220, "symmetry": "A″ (∥ b)", "relative_intensity": 1, "raman_active": true, "kinetic_energy": "F 66%, Ti 32%"}, {"frequency_cm-1": 221, "symmetry": "A′ (⊥ b)", "relative_intensity": 2, "raman_active": true, "kinetic_energy": "F 77%, Ti 21%"}, {"frequency_cm-1": 237, "symmetry": "A″ (∥ b)", "relative_intensity": 8, "raman_active": true, "kinetic_energy": "F 66%, O 25%"}, {"frequency_cm-1": 266, "symmetry": "A′ (⊥ b)", "relative_intensity": 60, "raman_active": true, "kinetic_energy": "O 63%, F 26%"}, {"frequency_cm-1": 268, "symmetry": "A′ (⊥ b)", "relative_intensity": 38, "raman_active": true, "kinetic_energy": "F 55%, Ti 25%, O 20%"}, {"frequency_cm-1": 276, "symmetry": "A″ (∥ b)", "relative_intensity": 14, "raman_active": true, "kinetic_energy": "F 70%, Ti 19%"}, {"frequency_cm-1": 292, "symmetry": "A″ (∥ b)", "relative_intensity": 41, "raman_active": true, "kinetic_energy": "F 42%, Ti 34%, O 25%"}, {"frequency_cm-1": 303, "symmetry": "A′ (⊥ b)", "relative_intensity": 34, "raman_active": true, "kinetic_energy": "F 47%, Ti 28%, O 25%"}, {"frequency_cm-1": 345, "symmetry": "A″ (∥ b)", "relative_intensity": 6, "raman_active": true, "kinetic_energy": "F 46%, O 33%, Ti 21%"}, {"frequency_cm-1": 346, "symmetry": "A′ (⊥ b)", "relative_intensity": 5, "raman_active": true, "kinetic_energy": "F 46%, Ti 45%"}, {"frequency_cm-1": 376, "symmetry": "A′ (⊥ b)", "relative_intensity": 4, "raman_active": true, "kinetic_energy": "O 39%, F 38%, Ti 23%", "motion": "stretches Ti–F and Ti–O"}, {"frequency_cm-1": 380, "symmetry": "A″ (∥ b)", "relative_intensity": 5, "raman_active": true, "kinetic_energy": "O 66%, F 19%, Ti 15%"}, {"frequency_cm-1": 394, "symmetry": "A″ (∥ b)", "relative_intensity": 29, "raman_active": true, "kinetic_energy": "F 75%", "motion": "stretches Ti–F"}, {"frequency_cm-1": 400, "symmetry": "A″ (∥ b)", "relative_intensity": 2, "raman_active": true, "kinetic_energy": "O 37%, Ti 32%, F 31%"}, {"frequency_cm-1": 409, "symmetry": "A′ (⊥ b)", "relative_intensity": 94, "raman_active": true, "kinetic_energy": "F 52%, Ti 25%, O 23%", "motion": "stretches Ti–F"}, {"frequency_cm-1": 423, "symmetry": "A″ (∥ b)", "relative_intensity": 3, "raman_active": true, "kinetic_energy": "O 63%, Ti 20%, F 17%", "motion": "stretches Ti–O"}, {"frequency_cm-1": 427, "symmetry": "A′ (⊥ b)", "relative_intensity": 74, "raman_active": true, "kinetic_energy": "F 46%, O 29%, Ti 25%", "motion": "stretches Ti–F"}, {"frequency_cm-1": 438, "symmetry": "A′ (⊥ b)", "relative_intensity": 9, "raman_active": true, "kinetic_energy": "F 62%, Ti 36%", "motion": "stretches Ti–F"}, {"frequency_cm-1": 451, "symmetry": "A″ (∥ b)", "relative_intensity": 85, "raman_active": true, "kinetic_energy": "F 64%, Ti 25%", "motion": "stretches Ti–F"}, {"frequency_cm-1": 453, "symmetry": "A′ (⊥ b)", "relative_intensity": 8, "raman_active": true, "kinetic_energy": "O 53%, F 27%, Ti 20%", "motion": "stretches Ti–O"}, {"frequency_cm-1": 464, "symmetry": "A″ (∥ b)", "relative_intensity": 28, "raman_active": true, "kinetic_energy": "F 56%, Ti 36%", "motion": "stretches Ti–F"}, {"frequency_cm-1": 466, "symmetry": "A′ (⊥ b)", "relative_intensity": 81, "raman_active": true, "kinetic_energy": "F 58%, O 26%, Ti 17%", "motion": "stretches Ti–F"}, {"frequency_cm-1": 472, "symmetry": "A″ (∥ b)", "relative_intensity": 0, "raman_active": true, "kinetic_energy": "Ti 40%, O 31%, F 28%", "motion": "stretches Ti–F and Ti–O"}, {"frequency_cm-1": 492, "symmetry": "A′ (⊥ b)", "relative_intensity": 96, "raman_active": true, "kinetic_energy": "Ti 50%, O 41%", "motion": "stretches Ti–O"}, {"frequency_cm-1": 513, "symmetry": "A″ (∥ b)", "relative_intensity": 42, "raman_active": true, "kinetic_energy": "O 54%, Ti 44%", "motion": "stretches Ti–O"}, {"frequency_cm-1": 552, "symmetry": "A′ (⊥ b)", "relative_intensity": 2, "raman_active": true, "kinetic_energy": "O 83%", "motion": "stretches Ti–O"}, {"frequency_cm-1": 614, "symmetry": "A′ (⊥ b)", "relative_intensity": 100, "raman_active": true, "kinetic_energy": "O 79%", "motion": "stretches Ti–O"}, {"frequency_cm-1": 616, "symmetry": "A″ (∥ b)", "relative_intensity": 89, "raman_active": true, "kinetic_energy": "O 80%, F 16%", "motion": "stretches Ti–O"}, {"frequency_cm-1": 766, "symmetry": "A″ (∥ b)", "relative_intensity": 3, "raman_active": true, "kinetic_energy": "O 86%", "motion": "stretches Ti–O"}]}, "ground_state": {"method": "r²SCAN+U", "program": "dft", "energy_above_hull_meV_per_atom": 17, "magnetic_order": "antiferromagnetic", "kind_of_order_is_decided_in_this_method": false}, "notes_on_the_results": {"notes": ["The second strongest line, at 492 cm⁻¹, is 96% as strong as the strongest, so a small error could make them change places.", "The Born charges, as means over directions and each element's atoms, are 4.62 for Ti, −2.31 for O and −1.54 for F. A line's dipole needn't follow from the mean Born charges, since their principal values run from 2.56 to 6.48 for Ti, from −4.88 to −0.99 for O and from −3.50 to −0.58 for F.", "The remaining notes are on the crystal's structure and ground state.", "The crystal's relaxation began in space group P-1 with 14 atoms in the primitive cell, and didn't keep that symmetry.", "Against the structure on which the magnetic orders were first compared, the lowest one's relaxation strains the crystal by up to 1.1% and shifts atoms by up to 0.11 Å."]}, "run_times": {"this_property": ["r²SCAN+U finite-difference Γ-point phonons with their ground state (14 atoms, 162 k-points, spin-polarised): 20 min on 16 vCPUs (AMD EPYC).", "r²SCAN+U single point with Berry-phase polarisation, 43 runs (14 atoms, 448 k-points, spin-polarised): 39 to 78 s each on 16 vCPUs (AMD EPYC), summing to 42 min.", "HSE06 single point (14 atoms, 60 k-points, spin-polarised): 7.9 min on 16 vCPUs (AMD EPYC).", "HSE06 DFPT permittivity and Born charges with their ground state (14 atoms, 60 k-points, further k-points of its own for the field's response, spin-polarised): 9.2 min on 32 vCPUs (AMD EPYC).", "Together these used 23 vCPU-hours."]}}